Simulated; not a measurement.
{"formula": "V5Cr4Ga", "space_group": "P4/mmm", "property": "magnetocrystalline anisotropy and orbital moments", "method": {"name": "r²SCAN with spin–orbit coupling, in the projected form, by second variation, summed by tetrahedra", "program": "dft", "known_error": "On 20 ferromagnetic metals in our tests, given their measured structures and orders, it had the measured easy direction for 16 and the anisotropy constant within a factor of two for 10, but another order can reverse its sign. r²SCAN has no unique form for spins that can tilt. On 60 random magnets with small cells, in the DFT code but with smearing, older PAW data and coarser k-meshes, the spin–orbit part in its multicollinear form, which we trust less, differed from the projected form's by a median of 21%, and had the other sign for 6. In the projected form, second variation came within 10% of self-consistent runs for 56 of the 58 of those that had both."}, "notes": ["In the calculated order, spins are opposed in all of the Cr2–V3 pairs at 2.49 Å and in all of the Cr1–V2 pairs at 2.56 Å. An element's sites are numbered as they come in the structure. The real crystal's pattern can be another.", "The anisotropy is for 0 K, and includes the dipolar energy. We haven't tested the orbital moments against measurements.", "The remaining notes are on the crystal's structure and ground state.", "r²SCAN can give a metal moments that are too large, or that the real one lacks, and can choose the wrong order."], "values": {"anisotropy_constant_MJ_per_m3": -0.18, "anisotropy_energy_meV_per_magnetic_atom": -0.016, "easy_plane_at_right_angles_to": "c", "direction_is_clear_of_the_k_point_error": true, "orbital_moments_μB": {"spins along c": {"V1": -0.014, "V2": -0.017, "V3": -0.02, "Cr1": -0.008, "Cr2": -0.005}, "spins along a": {"V1": -0.014, "V2": -0.016, "V3": -0.022, "Cr1": -0.008, "Cr2": -0.005}}}, "structure": {"cell": {"a": 2.996, "c": 14.536}, "sites": [["V", "1a", 0, 0, 0], ["V", "2g", 0, 0, 0.1986], ["V", "2g", 0, 0, 0.3919], ["Cr", "2h", 0.5, 0.5, 0.1003], ["Cr", "2h", 0.5, 0.5, 0.3015], ["Ga", "1d", 0.5, 0.5, 0.5]], "relaxed_in": "r²SCAN", "starting_structure": "a calculated one from the Alexandria database"}, "ground_state": {"method": "r²SCAN", "program": "dft", "energy_above_hull_meV_per_atom": null, "magnetic_order": "antiferromagnetic"}, "notes_on_the_results": {"notes": ["Spin–orbit coupling is added to the collinear state by second variation. In r²SCAN the spin moments within atomic spheres are V1 ±1.09, V2 ±1.05, V3 ±1.28, Cr1 ±1.73, Cr2 ±1.48 μB. The magnetic atoms are taken to be those of V1, V2, V3, Cr1 and Cr2.", "The spins lie in the plane at right angles to c. Along c they cost 0.0158 meV per magnetic atom more, so K = −0.175 MJ/m³, to within about 0.007 from the k-points and how they are summed.", "In meV per magnetic atom, the energy along a less that along c is made of −0.0133 from spin–orbit coupling in second variation with smearing, −0.0013 from removing the smearing and −0.0012 from the dipolar fields between the atoms (without a sample's shape). Half the change in each element's spin–orbit energy is V −0.0110, Cr −0.0045, Ga +0.0020. That splits what two elements cause together equally between them, and would add up to the first part if second order were exact.", "Orbital moments are means over a site's atoms, projected on orthogonalised (Löwdin) atomic orbitals, in second variation, and positive where parallel to the atom's spin.", "The dipolar part is summed over the spin density of the run without spin–orbit coupling. It leaves out each atom's field on itself, taking an atom to be all the points that lie nearest to it. With touching spheres as the atoms, it would be −0.0010 meV per magnetic atom, in place of −0.0012.", "In its projected form, r²SCAN sees the spin density only along the direction that is being tested, so a tilt of the spins away from that direction has no exchange field.", "The finest k-mesh has 1,296 points. The directions' energies are summed on it by tetrahedra, which have no smearing but converge more slowly with the k-mesh. The density, the spin and orbital moments and the elements' shares have a Gaussian smearing of 0.1 eV. The PAW data and the cutoff, of 528 eV, are the defaults of the DFT code.", "The remaining notes are on the crystal's structure and ground state.", "The energy above the hull isn't given."]}, "run_times": {"this_property": ["r²SCAN single point (20 atoms, 162 k-points, spin-polarised): 20 s on 8 vCPUs (Intel Xeon).", "NumPy and SciPy, dipolar sum over the spin density: 5 s on 8 vCPUs (Intel Xeon).", "r²SCAN single point with force-theorem magnetic anisotropy, continued from the converged state, 2 runs (20 atoms, 162 k-points, spin-polarised): 60 s and 3.3 min (1,296-point k-mesh for the non-self-consistent bands) on 8 vCPUs (Intel Xeon).", "Together these used 38 vCPU-minutes."]}}